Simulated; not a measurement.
{"fragment": "SiHCl3", "formula": "SiHCl3", "covered_by": "PF3*, 6 in the cell, or 3.8 a nm²", "face": "MnP-type RhSi(011)", "about": "Part of a network of reactions for the thermal atomic layer deposition of RhSi on itself. The slab was cut from the crystal at rev-vdW-DF2's lattice (a = 5.570, b = 3.107, c = 6.393 Å), and is 7.0 Å thick, with its lowest 50% of atoms held and Si outermost. In rev-vdW-DF2 it had the lowest surface energy of 38 endings of 9 low-index faces that aren't polar, each in its smallest cell, at chemical potentials midway between those of the film's equilibria with its two neighbouring solids. In rev-vdW-DF2's tests of this slab with Cl, CO and an adatom, a finer k-mesh than the energies' moved an energy of adsorption by up to 0.02 eV (1.2%), and more held layers by 0.05 eV (3.8%), where the percentages are of those energies' mean size. The film is taken to be this form of the crystal, though it may grow in another, or be amorphous.", "method": "Plane-wave PAW DFT in our DFT code. rev-vdW-DF2 made the structures and vibrations, from starts that learned potentials proposed, and r²SCAN+rVV10, optB88-vdW and RPBE are single points on those structures. optB88-vdW is close kin to rev-vdW-DF2, so their agreement shows little. RPBE has no dispersion, so it binds large fragments too weakly, to the slab and to each other. A star marks what is adsorbed. Energies are electronic, with no zero-point energy unless they say so. PET-MAD ran with D3 dispersion. The slab is Rh48Si48, with its lowest 48 atoms held, in a cell of 1.58 nm² by 25 Å, with a dipole correction. Its k-mesh is 2×2 shifted for structures and 2×2 shifted for energies, which are extrapolated from a Gaussian smearing of 0.2 eV. Each energy had a search for lower electronic states. rev-vdW-DF2's also tested for a magnet, and the other methods have spin only where it found one. In a bond or a structure the slab's atoms are marked (s) and the layer's (l), and z is from the slab's highest atom under the layer alone. Atoms count as bonded within 1.22 times the sum of their covalent radii plus 0.1 Å, and hollows of different stacking aren't told apart. Wavenumbers are with the slab held still, so by the reduced mass the stretch of a bond to one of its atoms is too low, by up to about half where that atom is much the lighter. The layer is held still too, so the stretch of a heavy atom's bond to one of its light atoms can be several times too low. The layer's copies are spectators, and whatever the equation names is added to them. Every structure has that same count, which stay whole on the slab but are arranged anew, and its energy is taken against the layer alone, as its own search arranged it, which needn't be the lowest way. What is added can squeeze the spectators into the rest of a small cell, which can cost more than on a wide face at this coverage. Only a metal atom that is added, bare or in a complex, may bond to spectators, and not if one of its ligands is their like. Any other bond to one counts as another species, and so as another step. Whether such a layer would form, or last at a process's temperature, isn't tested here.", "the_layer_alone_in_rev-vdW-DF2": {"copies_by_their_bonds": {"P to 1 Rh": 6}}, "known_errors": ["Against 9 binding energies of H, O and small molecules on Ru, Rh and Ir, derived from measurements, the mean absolute error was 0.33 eV (29% of the mean size) in rev-vdW-DF2, 0.49 (43%) in r²SCAN+rVV10, 0.33 (29%) in optB88-vdW and 0.29 (25%) in RPBE. In rev-vdW-DF2, all of them were too strong. RPBE's error is mostly that of NH₃ and two alkanes, which it binds too weakly or not at all. In rev-vdW-DF2, 7 differences between them of over 0.2 eV (0.61 on average) were 25% off, and 100% had the right sign. So rev-vdW-DF2 missed our pass mark (0.2 eV and 25%, with differences under 50% off and 85% right in sign). Trends between faces are barely tested. No measured case had a halogen, a precursor or a large ligand, or was on Mo or a compound.", "That check is of clean faces. Among spectators only two values were checked, water's binding among O on Ru and CO's barrier to burning among O on Rh (with 0.44 of a layer, against the measured 0.5), and the mean absolute error was 0.18 eV (20% of the mean size) in rev-vdW-DF2, 0.33 (37%) in r²SCAN+rVV10, 0.18 (21%) in optB88-vdW and 0.27 (30%) in RPBE. These are too few for a pass.", "A lower arrangement may exist. A fragment that is no step's reactant has seldom had such a start.", "Of 161 random states and tops on covered faces, a search twice as long from another seed found one lower by over 0.1 eV for 29 (18%), by 1.12 eV at most, and only a higher one for 25. It found one for 1 of the 2 that had none.", "In 14 random cases with no spin in the narrower cells, VASP's r²SCAN+rVV10 gave the saddles' heights over their two ends within 0.008 eV of this program's on average (1.0% of their mean size), and 0.04 eV at worst."], "search": "The learned potential PET-MAD relaxed 56 starts, and then 48 changes to the lowest. The starts brought the free molecule down onto the layer or into a hole in it, or took its poses from the clean face, so a lower form may lie behind a barrier. Some were set aside, as a spectator broke up (8 starts). Another learned potential relaxed the lowest again. DFT relaxed 5 of the proposed structures.", "reaction": "SiHCl3(g) → SiHCl3*", "its_energy_eV": {"covered": {"rev-vdW-DF2": -0.39, "r²SCAN+rVV10": -0.47, "optB88-vdW": -0.57, "RPBE": 0.3, "range": "0.87 eV, 201% of their mean size (0.18 eV without RPBE)", "signs": "differ, but only by RPBE's"}, "clean": {"rev-vdW-DF2": -0.49, "r²SCAN+rVV10": -0.55, "optB88-vdW": -0.58, "RPBE": 0.23}}, "rise_from_the_clean_face_eV": {"rev-vdW-DF2": 0.1, "r²SCAN+rVV10": 0.09, "optB88-vdW": 0.01, "RPBE": 0.07, "range": "0.09 eV, of values near zero (0.09 eV without RPBE)", "signs": "too near zero to tell"}, "in_rev-vdW-DF2": {"bonded": "it lies clear of the slab", "bonded_on_the_clean_face": "H to 1 Rh", "bonds_to_the_slab_Å": "none, and the nearest contact is 3.64 Å", "own_bonds_Å": {"Cl1–Si2": 2.05, "Si2–H3": 1.48, "Si2–Cl4": 2.04, "Si2–Cl5": 2.05}, "bader_charge_e": 0.02, "bader_charges_e": {"Cl1": -0.72, "Si2": 2.8, "H3": -0.61, "Cl4": -0.72, "Cl5": -0.72}, "work_function_eV": {"the_layer_alone": 5.35, "with_it": 5.16}, "wavenumbers_cm-1": "19 26 33 37 55 64 166 168 237 466 557 570 765 768 2236", "to_the_nearest_spectators_Å": ["Cl5–F(l) 3.20", "Cl1–F(l) 3.24", "Si2–F(l) 3.34"], "structure_Å": "Cl1 0.00 0.00 3.49; Si2 1.53 0.82 4.57; H3 1.00 1.88 5.45; Cl4 2.41 -0.64 5.70; Cl5 2.94 1.62 3.31; F(l) 4.33 -1.17 2.63; F(l) -3.02 -0.53 2.45; F(l) 0.20 3.09 2.52"}, "notes": ["SiHCl3* is bound differently on the clean face (H to 1 Rh), so the two faces' values are of unlike states."], "run_times": ["a search for a fragment's layers with the learned potential PET-MAD (144 atoms): 4,945 s on 16 vCPUs (AMD EPYC).", "anneals by molecular dynamics, and relaxations with a learned potential, and not DFT (120 atoms): 71 s on one shared H100.", "relaxations with a learned potential, and not DFT, 2 runs (120 to 125 atoms): 1 to 2 s each on one shared H100.", "rev-vdW-DF2 relaxation of a slab in our DFT code, 10 runs (120 to 125 atoms): 101 to 376 s each on 16 vCPUs (AMD EPYC, Intel Xeon).", "rev-vdW-DF2 single point on a slab in our DFT code, with a search for lower electronic states, 3 runs (120 to 125 atoms): 35 to 534 s each on 16 vCPUs (AMD EPYC, Intel Xeon).", "a search for a fragment's poses with the learned potential PET-MAD (101 atoms): 666 s on 16 vCPUs (AMD EPYC).", "a search for a fragment's poses among spectators with the learned potential PET-MAD (125 atoms): 985 s on 16 vCPUs (Intel Xeon).", "r²SCAN+rVV10 single point on a slab in our DFT code, with a search for lower electronic states, 2 runs (120 to 125 atoms): 242 to 250 s each on 16 vCPUs (AMD EPYC).", "optB88-vdW single point on a slab in our DFT code, with a search for lower electronic states, 2 runs (120 to 125 atoms): 43 to 55 s each on 16 vCPUs (AMD EPYC).", "RPBE single point on a slab in our DFT code, with a search for lower electronic states, 2 runs (120 to 125 atoms): 27 to 37 s each on 16 vCPUs (AMD EPYC).", "rev-vdW-DF2 force constants of an adsorbate by finite differences in our DFT code (125 atoms): 697 s on 16 vCPUs (AMD EPYC)."]}